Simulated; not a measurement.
{"formula": "Cu6Zn2Ga", "space_group": "C2/m", "property": "optical response and colour of a metal", "method": {"name": "r²SCAN", "program": "dft", "known_error": "In our tests on 21 metals, its reflectance near 633 nm missed the measured one by 4 percentage points in the median, but by 19 to 28 in copper, TiN and AuAl₂, and in an earlier test by 38 in VN."}, "notes": ["The spectrum is that of independent particles, without local fields or spin–orbit coupling. The free electrons' damping isn't calculated, but taken as 0.1 eV. The transitions between bands are smeared by 0.1 eV, and their lifetimes, which would smooth peaks and dips, are left out.", "A reflectance is a flat surface's at normal incidence, and the colour is that of its mirror reflection in daylight. They and ε are means over polarisations. The film is free-standing and has that mean ε, and the sunlight is AM1.5G. The sphere is far smaller than the wavelength, and a value for a range is a mean over photon energy.", "r²SCAN puts the filled d bands of Cu too high, so any transitions from them begin too low, in a true metal by some tenths of an eV.", "The lowest plasmon is taken as the first energy at which ε₁ rises through zero with an ε₂ under 2, or under 5 if that zero is sharp. The strongest peak of energy loss can lie far higher. Over 8 eV ε₁ often grazes zero, so the plasmon can be many eV wide, and another zero could have counted. Its energy hasn't been tested against measurement."], "structure": {"cell": {"a": 7.947, "b": 3.754, "c": 7.681, "beta": 105.92}, "sites": [["Cu", "4i", 0.002, 0, 0.3362], ["Cu", "4i", 0.3339, 0, 0.1113], ["Cu", "4i", 0.3368, 0, 0.4451], ["Zn", "4i", 0.3265, 0, 0.7652], ["Ga", "2a", 0, 0, 0]], "relaxed_in": "r²SCAN", "starting_structure": "a calculated one from the Alexandria database"}, "values": {"unscreened_plasma_energy_of_free_electrons_eV": 8.58, "least_unscreened_plasma_energy_over_polarisations_eV": 8.25, "polarisation_of_plasmon_and_onset": "none, as they are those of the mean ε", "lowest_plasmon_eV": 12.79, "interband_onset_eV": null, "reflectance_percent": {"450 nm": 58, "550 nm": 62, "633 nm": 80, "650 nm": 82}, "permittivity_at_633_nm": {"ε1": -14, "ε2": 7.2}, "interband_ε2": {"0.5 eV": 46, "0.75 eV": 22, "1 eV": 15, "1.25 eV": 9.9, "1.5 eV": 6.3, "2 eV": 6.4, "3 eV": 9.7, "5 eV": 6.5}, "plasmonic_quality_−ε1/ε2_at_633_nm": 1.9, "colour_CIELAB": {"L*": 84, "a*": 9, "b*": 7, "C*": 11}, "sunlight_absorbed_by_an_opaque_piece_percent": 20, "daylight_through_a_10_nm_film_percent": 39, "width_of_hyperbolic_range_eV": 0.0, "absorption_of_a_small_sphere_in_water_um2_per_um3": {"400 to 700 nm": 22, "700 to 1350 nm": 1.4}, "mean_interband_ε2_from_800_to_2500_nm": 17}, "ground_state": {"method": "r²SCAN", "program": "dft", "energy_above_hull_meV_per_atom": 29, "magnetic_order": "none"}, "notes_on_the_results": {"notes": ["The free electrons' plasma energy is 8.58 eV (9.0 at 29° from a, 8.5 along b and 8.2 at 45° from c). With the transitions between bands, the lowest plasmon lies at 12.79 eV, where the mean ε₁ rises through zero and ε₂, with the free electrons' part, is 1.4.", "Up to 8 eV, the mean ε₂ of the transitions between bands has a local peak of 11 at 2.6 eV. It is already over 1 at 0.3 eV, the lowest energy that is looked at, so no onset is given. A clear window, in which it stays under 1 just above the plasmon, is looked for only where the plasmon lies under 5 eV.", "At 633 nm, depending on the polarisation, the reflectance runs from 76 to 84%, a contrast of 8 points.", "The absorption of a small sphere of it in water has no strong, clear peak between 0.5 and 5 eV, but rises to 80 μm² per μm³ by 5 eV. The sphere's plasmon needs ε₁ near −3.5 and a small ε₂."]}, "run_times": {"this_property": ["r²SCAN single point with independent-particle optics (9 atoms, 576 k-points, 288-point k-mesh for the optics, 114 bands, k·p interpolation between the k-points): 3.0 min on 4 vCPUs (AMD EPYC)."]}}